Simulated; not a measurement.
{"material": "amorphous SiO₂/largely crystalline HfO₂ with an oxide layer of 75% Ba and 25% Gd", "family": "dipole layers between amorphous silica and largely crystalline hafnia", "design": {"dopant": "Gd", "codopant": "Ba", "share": 75}, "added_cations_1e14_per_cm2": {"Ba": 5.44, "Gd": 1.81}, "method": "Learned potentials made this structure. NEP89 quenched the two films, and PET-MAD relaxed them, and then, with every mass set to 25 u, melted the middle of the stack at 5000 K, held it at 3200 K for 4.5 ps, cooled it to 1400 K in 9 ps and then to 100 K, and relaxed it. r²SCAN in VASP at 420 eV (PAW, Γ point, dipole correction) then relaxed it for up to 12 steps, towards 0.12 eV/Å. Atoms tagged 0 stayed where the potentials put them, and those tagged 2 moved as one body. A threshold shift is the vacuum step of a blank, which is the same stack with a layer of HfO₂, less this stack's. The learned potential is poor for open 4f shells, so it melted Y in place of Gd, and only the DFT relaxation tells the two apart. There Gd is trivalent, with its 4f electrons held in the core, so their levels are left out of the gap. Our DFT code has no PAW file of Eu, Gd or Yb with 4f in the core, so VASP calculated these cells. The undoped ones are our DFT code's.", "check_against_measurements": "This method missed its check: for six elements, differences between mean shifts were 0.32 V off, where 0.25 was allowed and predicting no change gives 0.44. That supports a large change's direction, and not its size. The other quantities are unchecked. No measured shift was compared for Ba. Measured with Gd alone, in other stacks: about −0.35 V from a cap of unknown dose, though +0.11 V without the gate's silicon overlayer (Caraveo-Frescas et al., Applied Physics Letters, 2012).", "limits": "There is no silicon channel, gate metal or fixed charge, and the layer was put at the interface by hand. The potentials have no explicit long-range electrostatics. PET-MAD's energies favour large dipoles more than r²SCAN's do, so it probably exaggerates differences between layers. The slab's free faces can set its gap. The melt's height is fixed by an assumed volume for each oxide, which the added thickness mostly repeats.", "note": "This is one small glass. Its step scatters from glass to glass by 0.6 to 1.2 V, depending on the layer, so only the mean of many is a prediction. A state's shares are of its weight inside VASP's PAW spheres, and another division would give other shares.", "zero_of_the_shifts": "The blank only adds HfO₂ to HfO₂, which should shift nothing, yet its vacuum step lies 0.26 ± 0.05 V from that of the stack with no layer, for an unknown cause. So the zero of these shifts is unsure by about that much, and those from the blank were mostly more negative than the measured ones.", "threshold_shift_of_all_cells_V": {"mean": -1.005, "standard_error": 0.079, "cells": 126, "mean_from_the_stack_with_no_layer": -0.74}, "r2SCAN": {"vacuum_step_hafnia_less_silica_eV": -1.075, "slab_gap_eV": 4.224, "highest_filled_state_shares": {"Si": 0.0, "O": 0.95, "Hf": 0.02, "Ba": 0.02, "Gd": 0.01}, "lowest_empty_state_shares": {"Si": 0.01, "O": 0.2, "Hf": 0.68, "Ba": 0.03, "Gd": 0.09}, "threshold_shift_V": -0.468, "largest_force_left_eV_per_angstrom": 0.212, "dopants": {"Ba": {"effective_coordination_number": 6.02, "oxygen_bond_angstrom": 2.709, "share_of_its_oxygens_on_Si": 0.5, "share_of_its_oxygens_on_Hf": 0.65}, "Gd": {"effective_coordination_number": 5.19, "oxygen_bond_angstrom": 2.281, "share_of_its_oxygens_on_Si": 0.55, "share_of_its_oxygens_on_Hf": 0.73}}, "Si_O_Si_bridges": 42, "oxygens_on_one_Si": 12, "O_O_bonds": 0}, "structure_from_the_learned_potentials": {"cell_angstrom": [10.5, 10.5, 30.0], "elements": "Si O Si Si Si O O O O Si O O Si O O O O O Si O O Si O O Si Si O Si O Si O O O O Si O O Si O Si O O O Si Si O Si Si Si O Si O O O Si O O O O O O O O Si O O O O O Si O O Hf O Hf O O O O O O Hf O O O Hf Hf O Hf O O Hf Hf Hf O O Hf O Hf O O Hf Hf Hf O Hf O O O Hf O O Hf Hf Hf O O O O O O Hf O O Hf O O O O O O O O O O Hf O O Hf Hf O O O O Ba Ba O O Ba O O Gd O O O Ba O Ba Gd O Ba", "tags": "00001001110001000001110011011001110110111000011011000011100110111100100022121212221221212222211121112112212222112212212112211122222111111211111111111111111111111", "positions_angstrom": [[8.664, 9.329, 6.493], [10.185, 8.838, 6.433], [7.684, 6.596, 6.347], [7.259, 2.282, 8.772], [7.127, 6.09, 11.105], [2.057, 10.131, 6.414], [5.978, 1.662, 7.979], [8.378, 5.18, 10.628], [3.324, 7.191, 12.825], [2.786, 2.406, 9.423], [9.453, 3.037, 5.5], [3.985, 9.291, 7.89], [4.941, 5.082, 6.52], [9.798, 9.196, 10.609], [10.035, 4.465, 7.749], [1.264, 8.725, 8.478], [8.048, 9.364, 8.014], [1.68, 3.224, 8.546], [7.469, 8.053, 8.813], [3.647, 9.632, 12.04], [3.697, 7.573, 10.165], [2.626, 1.154, 15.142], [6.226, 5.941, 6.003], [8.746, 0.332, 5.883], [5.315, 4.408, 9.437], [3.072, 8.128, 11.578], [8.416, 2.32, 7.657], [7.51, 1.28, 11.764], [4.14, 3.313, 9.695], [5.539, 1.998, 6.433], [4.389, 0.881, 6.162], [7.591, 7.608, 10.403], [10.238, 6.931, 9.475], [7.68, 1.565, 10.167], [3.386, 0.126, 7.204], [2.243, 2.128, 10.974], [0.458, 4.721, 10.237], [2.026, 5.938, 6.367], [8.02, 2.485, 12.772], [5.245, 9.982, 11.713], [6.751, 3.747, 9.159], [6.88, 1.986, 5.51], [7.811, 8.13, 5.745], [4.512, 8.522, 9.191], [0.859, 4.606, 8.663], [2.256, 2.022, 13.728], [1.77, 2.92, 12.411], [1.22, 8.806, 6.857], [9.867, 5.853, 10.663], [9.915, 6.685, 12.03], [9.922, 4.499, 6.12], [8.8, 5.603, 5.724], [1.813, 5.718, 7.968], [5.887, 7.891, 8.672], [9.474, 2.696, 13.585], [0.125, 2.579, 12.398], [5.698, 5.453, 10.659], [4.932, 5.23, 8.123], [3.539, 5.602, 5.901], [1.538, 8.325, 11.11], [5.884, 0.971, 12.032], [0.9, 5.006, 5.604], [5.197, 9.742, 10.116], [0.44, 8.342, 9.854], [8.321, 10.489, 12.252], [7.93, 9.496, 16.854], [4.967, 3.49, 6.209], [1.839, 7.519, 6.114], [7.134, 6.586, 12.638], [8.409, 1.913, 6.086], [7.998, 6.759, 7.961], [3.024, 1.074, 8.447], [6.172, 5.225, 22.974], [7.284, 3.475, 22.684], [4.817, 10.412, 20.384], [10.005, 10.473, 22.486], [5.373, 8.614, 15.532], [7.614, 1.726, 24.498], [4.226, 6.198, 15.508], [4.805, 1.722, 24.45], [10.004, 3.468, 22.482], [3.508, 10.472, 24.073], [8.059, 2.365, 17.134], [2.036, 10.472, 22.681], [7.285, 10.477, 22.685], [1.796, 1.652, 18.658], [0.92, 1.722, 22.963], [5.941, 5.29, 20.818], [0.922, 8.722, 22.966], [2.364, 8.723, 24.496], [2.363, 1.725, 24.489], [8.76, 3.472, 24.071], [0.922, 5.221, 22.964], [9.888, 3.194, 20.372], [2.692, 8.667, 17.305], [0.936, 7.092, 18.902], [6.173, 8.726, 22.972], [6.027, 8.752, 20.788], [9.936, 10.415, 20.388], [0.597, 10.376, 18.666], [4.756, 10.475, 22.49], [4.711, 6.876, 20.219], [4.301, 7.614, 16.898], [8.759, 10.475, 24.073], [7.616, 5.224, 24.5], [1.858, 5.322, 18.953], [10.058, 1.723, 24.443], [4.806, 5.224, 24.449], [2.034, 6.972, 22.682], [6.17, 1.726, 22.973], [8.677, 9.036, 19.683], [5.792, 7.616, 18.4], [3.508, 6.972, 24.074], [3.506, 3.472, 24.073], [1.931, 8.801, 19.175], [10.003, 6.971, 22.482], [4.806, 8.722, 24.446], [3.551, 8.538, 20.314], [2.363, 5.222, 24.495], [5.569, 3.485, 18.655], [5.569, 1.815, 20.84], [8.762, 6.973, 24.074], [7.616, 8.729, 24.5], [0.781, 1.616, 20.788], [4.57, 3.721, 20.376], [2.902, 3.261, 19.159], [4.755, 6.973, 22.49], [10.058, 5.221, 24.439], [4.755, 3.473, 22.491], [2.035, 3.474, 22.678], [10.058, 8.718, 24.442], [3.147, 0.355, 19.385], [0.747, 8.929, 20.893], [8.276, 4.001, 19.585], [0.12, 2.761, 18.566], [7.1, 9.163, 18.517], [0.535, 4.892, 20.57], [7.284, 6.976, 22.69], [8.547, 8.446, 12.264], [7.223, 2.387, 18.874], [6.112, 0.345, 18.783], [1.297, 4.714, 17.125], [9.62, 8.609, 13.833], [8.602, 1.465, 20.196], [0.754, 10.454, 12.613], [6.577, 0.459, 15.211], [9.695, 4.057, 14.443], [3.35, 5.361, 20.639], [1.054, 6.087, 14.018], [3.671, 6.227, 18.395], [9.69, 1.517, 14.704], [10.129, 3.067, 16.434], [1.75, 1.781, 16.532], [2.142, 4.417, 12.632], [4.159, 1.465, 15.489], [8.963, 6.554, 20.211], [6.151, 8.962, 12.592], [3.964, 3.876, 16.573], [5.27, 7.269, 13.857], [2.011, 10.217, 14.849], [10.402, 9.567, 16.144]]}, "structure_after_r2SCAN": {"cell_angstrom": [10.5, 10.5, 30.0], "elements": "Si O Si Si Si O O O O Si O O Si O O O O O Si O O Si O O Si Si O Si O Si O O O O Si O O Si O Si O O O Si Si O Si Si Si O Si O O O Si O O O O O O O O Si O O O O O Si O O Hf O Hf O O O O O O Hf O O O Hf Hf O Hf O O Hf Hf Hf O O Hf O Hf O O Hf Hf Hf O Hf O O O Hf O O Hf Hf Hf O O O O O O Hf O O Hf O O O O O O O O O O Hf O O Hf Hf O O O O Ba Ba O O Ba O O Gd O O O Ba O Ba Gd O Ba", "tags": "00001001110001000001110011011001110110111000011011000011100110111100100022121212221221212222211121112112212222112212212112211122222111111211111111111111111111111", "positions_angstrom": [[8.664, 9.329, 6.493], [10.185, 8.838, 6.433], [7.684, 6.596, 6.347], [7.259, 2.282, 8.772], [7.133, 6.069, 11.081], [2.057, 10.131, 6.414], [5.978, 1.662, 7.979], [8.38, 5.159, 10.598], [3.224, 7.239, 12.776], [2.787, 2.406, 9.409], [9.453, 3.037, 5.5], [3.985, 9.291, 7.89], [4.941, 5.082, 6.52], [9.705, 9.181, 10.525], [10.035, 4.465, 7.749], [1.264, 8.725, 8.478], [8.048, 9.364, 8.014], [1.68, 3.224, 8.546], [7.469, 8.053, 8.813], [3.59, 9.689, 11.97], [3.661, 7.604, 10.161], [2.452, 1.065, 14.979], [6.226, 5.941, 6.003], [8.746, 0.332, 5.883], [5.308, 4.403, 9.437], [2.993, 8.191, 11.545], [8.416, 2.32, 7.657], [7.449, 1.276, 11.698], [4.143, 3.302, 9.676], [5.539, 1.998, 6.433], [4.389, 0.881, 6.162], [7.581, 7.581, 10.387], [10.226, 6.915, 9.43], [7.67, 1.49, 10.107], [3.386, 0.126, 7.204], [2.232, 2.149, 10.949], [0.468, 4.732, 10.232], [2.026, 5.938, 6.367], [7.937, 2.563, 12.581], [5.195, 9.997, 11.683], [6.748, 3.737, 9.18], [6.88, 1.986, 5.51], [7.811, 8.13, 5.745], [4.512, 8.522, 9.191], [0.859, 4.606, 8.663], [2.112, 2.063, 13.66], [1.727, 2.992, 12.341], [1.22, 8.806, 6.857], [9.86, 5.852, 10.635], [9.887, 6.707, 11.979], [9.922, 4.499, 6.12], [8.8, 5.603, 5.724], [1.813, 5.718, 7.968], [5.887, 7.891, 8.672], [9.379, 2.809, 13.368], [0.069, 2.728, 12.226], [5.688, 5.443, 10.666], [4.932, 5.23, 8.123], [3.539, 5.602, 5.901], [1.469, 8.383, 11.069], [5.829, 0.99, 11.992], [0.9, 5.006, 5.604], [5.209, 9.745, 10.094], [0.39, 8.34, 9.818], [8.26, 10.498, 12.22], [7.74, 9.339, 16.563], [4.967, 3.49, 6.209], [1.839, 7.519, 6.114], [7.142, 6.584, 12.604], [8.409, 1.913, 6.086], [7.998, 6.759, 7.961], [3.024, 1.074, 8.447], [5.854, 5.095, 22.635], [6.966, 3.345, 22.345], [4.564, 10.281, 20.058], [9.688, 10.343, 22.147], [5.142, 8.541, 15.438], [7.297, 1.596, 24.159], [3.946, 6.128, 15.302], [4.488, 1.592, 24.111], [9.686, 3.338, 22.143], [3.19, 10.342, 23.734], [7.808, 2.188, 16.85], [1.718, 10.342, 22.342], [6.968, 10.347, 22.346], [1.541, 1.538, 18.447], [0.603, 1.592, 22.624], [5.652, 5.16, 20.485], [0.604, 8.592, 22.627], [2.046, 8.593, 24.157], [2.045, 1.595, 24.15], [8.442, 3.342, 23.732], [0.604, 5.091, 22.625], [9.593, 3.078, 20.062], [2.338, 8.541, 17.021], [0.666, 6.96, 18.63], [5.855, 8.596, 22.633], [5.737, 8.622, 20.474], [9.63, 10.285, 20.079], [0.336, 10.28, 18.415], [4.438, 10.345, 22.151], [4.426, 6.748, 19.925], [3.983, 7.518, 16.686], [8.442, 10.345, 23.734], [7.299, 5.093, 24.161], [1.59, 5.203, 18.706], [9.74, 1.593, 24.104], [4.489, 5.094, 24.11], [1.717, 6.842, 22.343], [5.852, 1.596, 22.634], [8.371, 8.936, 19.363], [5.523, 7.45, 18.127], [3.191, 6.841, 23.735], [3.188, 3.342, 23.734], [1.638, 8.68, 18.899], [9.685, 6.841, 22.143], [4.488, 8.592, 24.107], [3.278, 8.415, 19.981], [2.045, 5.092, 24.156], [5.305, 3.335, 18.344], [5.322, 1.683, 20.509], [8.444, 6.843, 23.735], [7.298, 8.599, 24.161], [0.481, 1.495, 20.482], [4.306, 3.594, 20.054], [2.649, 3.151, 18.876], [4.437, 6.843, 22.15], [9.74, 5.09, 24.1], [4.437, 3.343, 22.152], [1.717, 3.344, 22.339], [9.74, 8.588, 24.103], [2.895, 0.232, 19.1], [0.43, 8.796, 20.574], [8.007, 3.874, 19.23], [-0.076, 2.723, 18.308], [6.823, 9.001, 18.165], [0.242, 4.776, 20.292], [6.966, 6.846, 22.35], [8.484, 8.457, 12.212], [6.948, 2.24, 18.568], [5.862, 0.194, 18.454], [1.082, 4.652, 16.836], [9.59, 8.608, 13.722], [8.341, 1.356, 19.863], [0.611, 10.578, 12.383], [6.356, 0.374, 15.021], [9.513, 4.166, 14.236], [3.073, 5.226, 20.339], [1.008, 6.159, 14.018], [3.385, 6.108, 18.126], [9.619, 1.596, 14.446], [9.916, 3.066, 16.191], [1.547, 1.635, 16.349], [2.155, 4.469, 12.599], [3.984, 1.34, 15.354], [8.657, 6.437, 19.877], [6.09, 8.969, 12.566], [3.702, 3.778, 16.291], [5.19, 7.179, 13.761], [1.852, 10.152, 14.558], [10.213, 9.649, 15.907]]}, "run_times": ["melt and quench of 2 cells with the learned potential PET-MAD, 64 runs (161 atoms): 1,948 to 7,378 s each on 4 vCPUs (AMD EPYC, Intel Xeon).", "r²SCAN relaxation in VASP, 126 runs (161 atoms): 1,208 to 7,001 s each on 16 vCPUs (AMD EPYC, Intel Xeon).", "HSE06 single point in VASP, 4 runs (161 atoms): 1,937 to 2,268 s each on 16 vCPUs (AMD EPYC)."]}